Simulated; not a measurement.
{"title": "The binding of Ir–N pairs in Cu", "host": {"structure": "face-centred cubic", "space_group": "Fm-3m (225)", "sites_in_the_supercell": 108, "its_shortest_side_Å": 10.7}, "method": "Plane-wave PAW DFT in VASP 6.6.1, at 0 K and with no zero-point energy, in one periodic supercell of the ideal crystal. The learned potential PET-MAD proposed starts, and r²SCAN relaxed them. PBEsol and RPBE are single points on those structures, scaled to each one's own volume, and might themselves prefer others. All three share r²SCAN's corrections for a denser k-mesh and for elastic images. Relaxations were at a fixed lattice, at 420 eV on a 2×2×2 shifted mesh. The pairs' began shaken, and any symmetry that they nearly ended with was then made exact. The guests' values are from final single points at 500 eV, on a 4×4×4 shifted mesh, with Gaussian smearing of 0.2 eV extrapolated to none. The denser mesh is 6×6×6 shifted, with r²SCAN's density held, so VASP warns of its stress and forces, which aren't used. The potential relaxed 33 placings of the pair, and r²SCAN 3 of those: the nearest few, and the potential's lowest. So a lower form, or a bound one further apart, can have been missed. Sites are compared without the correction for images, with a replaced atom going to the bulk. Alone, Ir was relaxed with spin. No lone moment over 0.15 μB lasted, and the pairs ran without spin. A run with spin began with a few cycles of PBEsol+U, which aren't meant to converge, so that its moments started full. No value has a U.", "definitions": "A binding energy is the total energy of the two lone guests' cells, less that of the pair's cell and the perfect one, so it's positive where they attract. It's corrected for each cell's elastic energy with its periodic images, by point dipoles in an anisotropic continuum, from r²SCAN's stresses and stiffness in all three methods. Each guest is on the site that r²SCAN found lowest for it alone, of those listed as tried, and may shift in a pair. Only the lowest place of each sort is given, and another, such as a second kind of void, can lie within 0.03 eV. The host lacks only the atoms that the guests replace. No further vacancy, antisite or third guest takes part, and nothing precipitates, though any of those may lie far lower. Spins are collinear, with no spin–orbit coupling. A relaxation volume is that by which the free crystal would swell, and a moment is that in the atom's own sphere. A guest's neighbours are the host's atoms up to 0.35 Å beyond its nearest. A lone guest's offset of under 0.1 Å from its site may only be left from a shaken start.", "lab_check": "Pairs of a substitutional and an interstitial guest missed our mark against measurements. For O with Ti, V and Ta in Nb, r²SCAN binds too weakly by 0.19, 0.14 and 0.24 eV (27, 25 and 80%), so its mean error is 37% of their mean binding, where the mark was 30%. The signs and the order are right. Those measurements (Lauf and Altstetter, Acta Metall. 27, 1979) rest on a model of trapping in alloys of a few per cent. No other host, and no interstitial but O, was checked.", "known_errors": "The cell's size is probably the largest error. Going from 108 to 256 atoms moved r²SCAN's binding energy of the closest pair by 0.004 eV (2%) for Al–Al in Cu and 0.005 (10%) for Cu–Cu in Al, but by 0.08 (48%) for Ti–O in Al, whose greatest fell by 0.06 (60%). So one of under about 0.1 eV may be the cell's, even where the methods agree. Relaxing at the coarser settings can leave 0.02 eV, which is 20% of a weak binding of 0.1 eV. In five cases, denser meshes moved r²SCAN's by up to 0.024 eV (at most 14% of a case's largest), and the other two methods', with the shared correction, by up to 0.04 (at most 42%). In two, a higher cutoff with harder datasets moved them by up to 0.008 eV (5%). Those tests moved a lone guest's relaxation volume by up to 1.3 Å³ (20%). A harder search with the same potential, from another seed, found no lower pair in 6 of 6 cases. All these tests were in Al or Cu, but for one of the self-consistent mesh in Mo. Halving the smearing moves a binding energy by 0.005 eV on average (5% of a weak one), and by up to 0.025. No second code has repeated these values.", "host's_volume_per_atom_Å³": {"r²SCAN": 11.39, "PBEsol": 11.31, "RPBE": 12.41}, "lone_guests_in_r²SCAN": {"Ir": {"site": "in place of Cu", "neighbours_Å": "12 Cu at 2.56", "off_its_site_Å": 0.0, "Bader_charge": -0.69, "moment_μB": 0.0, "relaxation_volume_Å³": 4.3, "principal_elastic_dipoles_eV": [4.3, 4.3, 4.3]}, "N": {"site": "between the sites", "other_sites_tried_eV_above_it": {"off-centre in a vacancy of Cu": 0.79}, "neighbours_Å": "6 Cu at 1.92", "Bader_charge": -1.2, "relaxation_volume_Å³": 10.0, "principal_elastic_dipoles_eV": [10.2, 10.2, 10.2]}}, "pairs": [{"distance_Å": 1.95, "binding_energy_eV": {"r²SCAN": -0.022, "PBEsol": 0.023, "RPBE": 0.054}, "of_which_the_corrections_eV": {"for_images": 0.02, "to_the_densest_mesh": -0.03}, "r²SCAN": {"shared_neighbours": 4, "host's_largest_move_Å": 0.16, "Ir": {"neighbours_Å": "4 Cu at 2.52, 4 Cu at 2.60, 4 Cu at 2.73", "off_its_site_Å": 0.12, "Bader_charge": -0.34}, "N": {"neighbours_Å": "1 Cu at 1.91, 4 Cu at 1.94", "Bader_charge": -1.12}}}, {"distance_Å": 3.16, "binding_energy_eV": {"r²SCAN": -0.144, "PBEsol": -0.144, "RPBE": -0.14}, "of_which_the_corrections_eV": {"for_images": 0.015, "to_the_densest_mesh": -0.021}, "r²SCAN": {"shared_neighbours": 3, "host's_largest_move_Å": 0.14, "Ir": {"neighbours_Å": "3 Cu at 2.53, 6 Cu at 2.57, 3 Cu at 2.62", "off_its_site_Å": 0.06, "Bader_charge": -0.67}, "N": {"neighbours_Å": "6 Cu at 1.92", "Bader_charge": -1.18}}}, {"distance_Å": 4.07, "binding_energy_eV": {"r²SCAN": 0.004, "PBEsol": -0.002, "RPBE": 0.011}, "of_which_the_corrections_eV": {"for_images": 0.014, "to_the_densest_mesh": -0.024}, "r²SCAN": {"shared_neighbours": 1, "host's_largest_move_Å": 0.16, "Ir": {"neighbours_Å": "1 Cu at 2.52, 1 Cu at 2.54, 2 Cu at 2.55, 3 Cu at 2.56, 1 Cu at 2.57, 4 Cu at 2.58", "off_its_site_Å": 0.04, "Bader_charge": -0.68}, "N": {"neighbours_Å": "1 Cu at 1.90, 2 Cu at 1.91, 3 Cu at 1.92", "Bader_charge": -1.21}}}], "greatest_binding_energy_of_these_eV": {"r²SCAN": 0.004, "PBEsol": 0.023, "RPBE": 0.054}, "the_methods'_agreement": {"the_closest_form": "repels in r²SCAN; attracts in PBEsol and RPBE", "each_method's_lowest_form": "is within 0.02 eV of no binding in r²SCAN; attracts in PBEsol and RPBE", "methods_that_prefer_another_form_than_r²SCAN's_by_over_0.02_eV": ["PBEsol", "RPBE"]}, "atoms_near_r²SCAN's_lowest_pair_Å": "Ir 0.00 0.00 0.00; N -3.65 0.00 -1.81; Cu -5.55 0.00 -1.82; Cu -3.60 0.00 -3.72; Cu -1.73 0.00 -1.83; Cu -3.62 1.92 -1.81; Cu -3.62 -1.92 -1.81; Cu -3.62 0.00 0.11; Cu 1.78 0.00 1.81; Cu 1.77 1.83 -0.01; Cu 1.77 -1.83 -0.01; Cu -0.03 1.82 1.80; Cu -0.03 -1.82 1.80; Cu 1.78 0.00 -1.84; Cu -1.83 0.00 1.81; Cu -1.82 1.83 0.00; Cu -1.82 -1.83 0.00; Cu -0.02 1.82 -1.83; Cu -0.02 -1.82 -1.83; Cu -5.42 1.81 -3.62; Cu -5.42 -1.81 -3.62; Cu -5.42 1.81 0.01; Cu -5.42 -1.81 0.01; Cu -1.80 1.82 -3.63; Cu -1.80 -1.82 -3.63", "doubts": ["Some of these results are doubtful; see the notes after them."], "notes_on_the_results": {"doubts": ["At 1.95 and 4.07 Å, the correction to the densest mesh is over half the size of r²SCAN's binding energy, and a denser one could change it again. The methods share that correction, so their agreement doesn't test it."]}, "run_times": ["a reference's energy against its size, by r²SCAN in VASP (1 atoms): 138 s on 32 vCPUs (AMD EPYC).", "a reference's energy against its size, by PBEsol in VASP (1 atoms): 50 s on 32 vCPUs (AMD EPYC).", "a reference's energy against its size, by RPBE in VASP (1 atoms): 55 s on 32 vCPUs (AMD EPYC).", "a relaxation by r²SCAN at the quick settings, in VASP, 9 runs (108 to 109 atoms): 539 to 3,304 s each on 32 vCPUs (AMD EPYC, Intel Xeon).", "the strained host, for its stiffness, by r²SCAN in VASP, 6 runs (1 atoms): 391 to 592 s each on 32 vCPUs (AMD EPYC).", "tests of the perfect cell for a distortion and a moment, by r²SCAN in VASP (108 atoms): 4,659 s on 32 vCPUs (AMD EPYC).", "a single point by r²SCAN at the final settings, and on a denser mesh with its density held, in VASP, 7 runs (108 to 109 atoms): 1,331 to 11,262 s each on 32 vCPUs (AMD EPYC, Intel Xeon).", "a search with the learned potential PET-MAD, 6 runs: 26 to 166 s each on 8 vCPUs (AMD EPYC, Intel Xeon).", "a single point by PBEsol at the final settings, in VASP, 6 runs (108 to 109 atoms): 366 to 1,958 s each on 32 vCPUs (AMD EPYC, Intel Xeon).", "a single point by RPBE at the final settings, in VASP, 6 runs (108 to 109 atoms): 449 to 1,995 s each on 32 vCPUs (AMD EPYC, Intel Xeon)."]}